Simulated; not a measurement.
{"reaction": "GeCl3(OEt) → GeCl3 + OEt", "what": "Loss of OEt from trichloro(ethoxy)germane as a radical, in the gas", "ligands": {"OEt": "ethoxo"}, "about": "Each species is calculated as one uncharged molecule in vacuum, in its lowest form found, whatever its form in a real solid, liquid or vapour. Molecules are chosen to fill series, and some have never been made.", "series": ["Loss of OEt from MCl3(OEt) as a radical, in the gas", "Loss of X from GeCl3X as a radical, in the gas", "Loss of OEt from Ge(OEt)Z3 as a radical, in the gas"], "method": {"program": "The DFT code, in Gaussian basis sets, with all electrons and scalar relativity (X2C).", "structures": "Shapes, conformers and spins were searched with the learned potential OrbMol-v2. The lowest few of each spin were then relaxed in PBE0-D3(BJ), which also gave the harmonic vibrations. That used x2c-TZVPPall on C and H, and the energies' basis on other atoms.", "energies": "Single points on those structures, each with a search for lower electronic states, in x2c-TZVPPall (quadruple zeta from K on) with added diffuse functions, and with no counterpoise correction. Open shells are unrestricted, and so is a singlet where that lowers it. Each species has the spin that is lowest in ωB97M-V, which is the main method. ωB97M(2) is a double hybrid.", "CCSD(T)": "On restricted Hartree–Fock orbitals, in x2c-TZVPPall, plus MP2's change on going to x2c-QZVPPall with added diffuse functions. Hf to Hg instead have cc-pwCVTZ-PP and cc-pwCVQZ-PP, with core potentials. The valence is correlated, with any shells just under it, and the rest is frozen. It isn't extrapolated to a complete basis.", "thermal_terms": "An ideal gas at 1 bar, of rigid rotors with PBE0-D3(BJ)'s unscaled harmonic vibrations. The entropy of modes under about 100 cm⁻¹ is damped by Grimme's formula. Only one conformer counts, so entropies and free energies of floppy molecules are rough. All the methods share these terms, and the spin–orbit shift.", "charges_and_bond_orders": "Intrinsic charges and spin populations come from the DFT code's own form of intrinsic atomic orbitals, and bond orders are Wiberg–Mayer indices in similar orbitals.", "spin_orbit_coupling": "Only degenerate radicals' first-order lowering is counted, from their PBE0 orbitals, or for a free atom from the DFT code's built-in PBE atom."}, "check_against_measurements": "This reaction counts as unchecked, as the check had too few cases like it. On 36 measured main-group bond enthalpies (nearly all to H, halogens or alkyls, and none of them to Ga or In), ωB97M-V is off by a mean of 10 kJ/mol (3.1%), and passes the marks that were set beforehand.", "check_of_the_search": "Of 139 random reactions that were searched again, with 2.5 times the effort and other random starts, 0 of 263 species and 2 of 32 saddles came out over 4 kJ/mol lower. The largest fall in a barrier was 41 kJ/mol (13%). The reaction enthalpies moved by a mean of 0.1 kJ/mol (0.04%). That leaves out 1 whose repeat hadn't ended.", "products_less_reactants": {"enthalpy_at_298_K_kJ_per_mol": {"ωB97M-V": 349.6, "PBE0-D3(BJ)": 333.0, "r²SCAN-D4": 327.4, "ωB97M(2)": 369.4, "CCSD(T)": 374.1}, "agreement": "The 5 values agree on its sign. They span 47 kJ/mol, or 13% of ωB97M-V's.", "its_parts_kJ_per_mol": {"ωB97M-V electronic energy": 365.3, "spin–orbit shift": 0.0, "PBE0-D3(BJ) zero-point energy": -18.1, "heating to 298 K": 2.4}, "PBE0-D3(BJ)_entropy_at_298_K_J_per_mol_K": 191, "ωB97M-V_Gibbs_energy_at_1_bar_kJ_per_mol": {"298 K": 293, "500 K": 252, "700 K": 211}, "D3(BJ)_dispersion's_part_of_PBE0's_value_kJ_per_mol": 10.7}, "the_broken_bond_in_PBE0-D3(BJ)": {"ligand": "OEt", "distances_Å": {"Ge–O": 1.736}, "bond_order": 0.81, "relaxed_force_constant_N_per_m": 432, "ligand's_intrinsic_charge_e": -0.37, "ligand's_Bader_charge_e": -0.57, "electronic_energy_to_part_the_unrelaxed_fragments_kJ_per_mol": 362, "their_relaxation_afterwards_kJ_per_mol": {"the rest": -3, "the ligand": -12}}, "ceilings_on_the_rate": {"method": "A rough ceiling, as no path was searched: the equilibrium constant, times the rate at which the two products would rejoin if every collision of hard spheres 5 Å across did so, and at most kT/h. A barrier to rejoining, a change of spin or the need to line up makes the real rate lower, perhaps by powers of ten. It's the forward rate alone, in the high-pressure limit, so a small molecule at a reactor's pressure can be far slower, and a surface far faster. The rates aren't checked against measurements, and an error of 10 kJ/mol changes one 8-fold at 300 °C. The methods share their entropies, whose error can be tenfold too, and isn't in the spread.", "200 °C": {"log10_of_the_rate_per_s": {"ωB97M-V": -18.6, "PBE0-D3(BJ)": -16.8, "r²SCAN-D4": -16.1, "ωB97M(2)": -20.8, "CCSD(T)": -21.3}, "spread_across_methods_in_powers_of_ten": 5.2, "in_ωB97M-V": {"set_by": "the products' parting", "ΔH_kJ_per_mol": 349, "log10_of_the_prefactor_of_exp(−ΔH/RT)_per_s": 19.9}}, "300 °C": {"log10_of_the_rate_per_s": {"ωB97M-V": -11.8, "PBE0-D3(BJ)": -10.3, "r²SCAN-D4": -9.8, "ωB97M(2)": -13.6, "CCSD(T)": -14.1}, "spread_across_methods_in_powers_of_ten": 4.3, "in_ωB97M-V": {"set_by": "the products' parting", "ΔH_kJ_per_mol": 348, "log10_of_the_prefactor_of_exp(−ΔH/RT)_per_s": 19.9}}, "400 °C": {"log10_of_the_rate_per_s": {"ωB97M-V": -7.1, "PBE0-D3(BJ)": -5.8, "r²SCAN-D4": -5.4, "ωB97M(2)": -8.6, "CCSD(T)": -9.0}, "spread_across_methods_in_powers_of_ten": 3.6, "in_ωB97M-V": {"set_by": "the products' parting", "ΔH_kJ_per_mol": 347, "log10_of_the_prefactor_of_exp(−ΔH/RT)_per_s": 19.9}}}, "species": [{"species": "GeCl3(OEt)", "name": "trichloro(ethoxy)germane", "formula": "C2H5Cl3GeO", "spin": "singlet", "starts_relaxed": {"by the learned potential": 24, "by DFT, until clearly higher": 3}, "in_PBE0-D3(BJ)": {"bonds_to_the_centre": [{"ligand": "Cl", "count": 2, "distances_Å": {"Ge–Cl": 2.125}, "bond_order": 0.87, "relaxed_force_constant_N_per_m": 261, "ligand's_intrinsic_charge_e": -0.29}, {"ligand": "Cl", "count": 1, "distances_Å": {"Ge–Cl": 2.106}, "bond_order": 0.92, "relaxed_force_constant_N_per_m": 284, "ligand's_intrinsic_charge_e": -0.26}, {"ligand": "OEt", "count": 1, "distances_Å": {"Ge–O": 1.736}, "bond_order": 0.81, "relaxed_force_constant_N_per_m": 432, "ligand's_intrinsic_charge_e": -0.37}], "angles_degrees": {"Cl–Ge–Cl": [108, 110], "Cl–Ge–O": [107, 111]}, "centre's_charge_e": {"intrinsic": 1.2, "Bader": 2.12}, "dipole_moment_D": 1.93, "highest_filled_level_eV": -8.81, "orbital_gap_eV": 6.96, "zero_point_energy_kJ_per_mol": 197.0, "entropy_at_298_K_J_per_mol_K": 424, "strongest_harmonic_infrared_bands_[cm⁻¹,km/mol]": [[442, 91], [462, 92], [718, 47], [947, 59], [1090, 202]], "atoms_Å": "Ge 0.000 0.000 0.000; Cl -0.523 -0.003 -2.059; Cl -0.976 1.648 0.918; Cl 2.088 0.167 0.226; C -1.963 -3.201 1.453; C -1.845 -1.871 0.755; O -0.467 -1.492 0.755; H -1.605 -3.128 2.481; H -1.376 -3.960 0.935; H -3.006 -3.521 1.471; H -2.208 -1.942 -0.276; H -2.438 -1.109 1.272"}}, {"species": "GeCl3", "name": "germanium trichloride", "formula": "Cl3Ge", "spin": "doublet", "⟨S²⟩_in_ωB97M-V": 0.754, "starts_relaxed": {"by the learned potential": 16, "by DFT, until clearly higher": 3}, "in_PBE0-D3(BJ)": {"bonds_to_the_centre": [{"ligand": "Cl", "count": 3, "distances_Å": {"Ge–Cl": 2.149}, "bond_order": 0.96, "relaxed_force_constant_N_per_m": 230, "ligand's_intrinsic_charge_e": -0.26}], "angles_degrees": {"Cl–Ge–Cl": [109]}, "centre's_charge_e": {"intrinsic": 0.78, "Bader": 1.49}, "centre's_intrinsic_spin_population": 0.59, "dipole_moment_D": 1.15, "highest_filled_level_eV": -7.64, "orbital_gap_eV": 2.95, "zero_point_energy_kJ_per_mol": 9.8, "entropy_at_298_K_J_per_mol_K": 336, "strongest_harmonic_infrared_bands_[cm⁻¹,km/mol]": [[128, 3], [162, 4], [379, 9], [418, 183]], "atoms_Å": "Ge 0.000 0.000 0.000; Cl 1.586 -1.138 -0.899; Cl 0.638 2.044 0.179; Cl -0.378 -0.783 1.965"}}, {"species": "OEt", "name": "ethoxyl radical", "formula": "C2H5O", "smiles": "CC[O]", "spin": "doublet", "⟨S²⟩_in_ωB97M-V": 0.754}], "run_times": ["search over shapes, conformers and spins, with the learned potential OrbMol-v2, 3 runs (4 to 12 atoms): 15 to 62 s each on 4 vCPUs (AMD EPYC).", "PBE0-D3(BJ) relaxations and vibrations, in the DFT code (12 atoms): 251 s on 8 vCPUs (AMD EPYC).", "single points in four functionals, with PBE0's charges and bond orders, in the DFT code (12 atoms): 76 s on 8 vCPUs (AMD EPYC).", "PBE0-D3(BJ) relaxations and vibrations, in the DFT code, 2 runs (4 to 8 atoms): 45 to 241 s each on 4 vCPUs (AMD EPYC).", "single points in four functionals, with PBE0's charges and bond orders, in the DFT code, 2 runs (4 to 8 atoms): 31 to 41 s each on 4 vCPUs (AMD EPYC).", "CCSD(T) in a triple-zeta basis, and MP2 in a quadruple-zeta one, in the DFT code (12 atoms): 112 s on 16 vCPUs (AMD EPYC).", "CCSD(T) in a triple-zeta basis, and MP2 in a quadruple-zeta one, in the DFT code, 2 runs (4 to 8 atoms): 27 to 48 s each on 8 vCPUs (AMD EPYC).", "PBE0-D3(BJ) single points of the two unrelaxed fragments, in the DFT code (8 atoms): 9 s on 4 vCPUs (AMD EPYC)."]}